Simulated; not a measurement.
{"formula": "BaMnRuAs2", "space_group": "I-4m2", "property": "relaxed structure and formation energy", "method": {"name": "r²SCAN", "program": "dft", "known_error": "On magnetic metals in our tests, it missed measured formation enthalpies by 0.08 eV per atom and volumes by 2% on average. Its competing phases and elements may have used any of our builds. Put on one zero, their energies agreed within 0.13 meV per atom in nine of ten, but about one magnetic run in fifty ended in another state."}, "notes": ["A learned potential took the relaxation's first steps, and DFT finished it. No distortion of lower symmetry was looked for, except any that an order of spins or orbitals brings, so the crystal may be unstable against one.", "The hull is built from a list of measured and predicted phases of these elements, in the same method. Most of those were relaxed by a learned potential and then loosely by DFT, which in a few left the potential's cell as it was.", "In our tests the cohesive energies of 22 transition metals missed by 0.4 eV per atom on average, and a compound carries its elements' errors in proportion.", "The states at the Fermi level are averaged over about 0.1 eV.", "Our list of phases has no other structure of this formula, so none was compared.", "r²SCAN can give a metal moments that are too large, or that the real one lacks, and can choose the wrong order."], "caution": "Some of these results are doubtful; see the notes after them.", "structure": {"cell": {"a": 3.999, "c": 13.432}, "sites": [["Ba", "2a", 0, 0, 0], ["Mn", "2c", 0, 0.5, 0.25], ["Ru", "2d", 0, 0.5, 0.75], ["As", "4e", 0, 0, 0.3571]], "relaxed_in": "r²SCAN", "before_relaxation": {"source": "a calculated one from the Open Quantum Materials Database", "space_group": "I-4m2", "cell": {"a": 4.02, "c": 13.264}, "sites": [["Ba", "2a", 0, 0, 0], ["Mn", "2c", 0, 0.5, 0.25], ["Ru", "2d", 0, 0.5, 0.75], ["As", "4e", 0, 0, 0.3564]]}}, "values": {"formation_energy_eV_per_atom": -0.783, "energy_above_hull_meV_per_atom": 119, "cohesive_energy_eV_per_atom": 4.24, "band_gap_eV": 0.0, "states_at_fermi_level_per_eV_per_atom": 0.49, "unenhanced_sommerfeld_coefficient_mJ_per_K2_per_mol_of_atoms": 1.17, "density_g_per_cm3": 6.85, "volume_Å3_per_atom": 21.48, "magnetic_order": "ferromagnetic", "kind_of_order_is_decided_in_this_method": false, "net_moment_μB_per_formula_unit": 2.58, "dimensions_of_bonding": 3, "is_polar": false, "nearest_neighbours_Å": {"Mn–As": 2.46, "Ru–As": 2.46, "Ba–As": 3.42}, "neighbours": {"Ba": "8 As at 3.42 Å [BaAs₈ cube]", "Mn": "4 As at 2.46 Å and 4 Ru at 2.83 Å [MnAs₄ tetrahedron]", "Ru": "4 As at 2.46 Å and 4 Mn at 2.83 Å [RuAs₄ tetrahedron]", "As": "2 Mn at 2.46 Å, 2 Ru at 2.46 Å and 4 Ba at 3.42 Å"}, "shortest_distances_of_other_pairs_Å": {"Ba–Mn": 3.91, "Ba–Ru": 3.91, "Ba–Ba": 4.0, "Mn–Mn": 4.0, "Ru–Ru": 4.0}, "lowest_mixture_of_other_formulas": [{"formula": "BaMn2As2", "space_group": "I4/mmm", "share_of_atoms": 0.5, "formation_energy_eV_per_atom": -0.992, "structure_is_from": "the Materials Project"}, {"formula": "BaRu2As2", "space_group": "I4/mmm", "share_of_atoms": 0.5, "formation_energy_eV_per_atom": -0.813, "structure_is_from": "the Materials Project"}], "energy_above_that_mixture_meV_per_atom": 119}, "notes_on_the_results": {"notes": ["Through its 8 As, Ba shares faces with 4 Ba, edges with 4 Ba, 4 Mn and 4 Ru, and corners with 8 Mn and 8 Ru. Through its 4 As, Mn shares edges with 4 Ba and 4 Ru, and corners with 8 Ba and 4 Mn (Mn–As–Mn 109°). Through its 4 As, Ru shares edges with 4 Ba and 4 Mn, and corners with 8 Ba and 4 Ru (Ru–As–Ru 109°).", "The formation energy is relative to bcc Ba, antiferromagnetic δ-Mn (lower in r²SCAN than its usual form), hcp Ru and black As (not its usual form).", "The magnetic order is undecided, since the lowest states are too close to rank with confidence."]}, "run_times": {"relaxation_and_ground_state": ["The learned potential PET-OMat, first guess at the structure, which DFT may not use (5 atoms): 10 s on 4 vCPUs (Intel Xeon).", "r²SCAN single point, 2 runs (5 atoms, spin-polarised): 19 s (100 k-points) and 42 s (400 k-points, light settings) on 4 vCPUs (AMD EPYC).", "r²SCAN relaxation (5 atoms, 400 k-points, spin-polarised, 5 steps): 28 s on 4 vCPUs (AMD EPYC).", "r²SCAN relaxation, 3 runs (spin-polarised): from 30 s (10 atoms, 200 k-points, 4 steps) to 45 s (20 atoms, 96 k-points, 5 steps) on 16 vCPUs (AMD EPYC), summing to 2.0 min.", "r²SCAN single point, 8 runs (spin-polarised): from 14 s (5 atoms, 392 k-points, light settings) to 54 s (5 atoms, 1,600 k-points) on 4 vCPUs (AMD EPYC), summing to 3.5 min.", "r²SCAN single point, 5 runs (spin-polarised): from 12 s (10 atoms, 288 k-points, light settings) to 96 s (20 atoms, 400 k-points) on 16 vCPUs (AMD EPYC), summing to 3.5 min.", "r²SCAN single point with band energies (5 atoms, 1,600 k-points, bands at 184 k-points, spin-polarised): 22 s on 16 vCPUs (AMD EPYC).", "Together these used 1.9 vCPU-hours."]}}